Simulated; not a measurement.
{"formula": "Y3Ir2PdSn3", "space_group": "P-62m", "property": "relaxed structure and formation energy", "method": {"name": "r²SCAN", "program": "dft", "known_error": "On alloys and other crystals with few anions or none in our tests, it missed measured formation enthalpies by 0.05 eV per atom and volumes by 1.5% on average. Its competing phases and elements may have used any of our builds. Put on one zero, their energies agreed within 0.13 meV per atom in nine of ten, but about one magnetic run in fifty ended in another state."}, "notes": ["A learned potential took the relaxation's first steps, and DFT finished it. No distortion of lower symmetry was looked for, except any that an order of spins or orbitals brings, so the crystal may be unstable against one.", "The values with spin–orbit coupling rest on a further run, with no atom moved. All the others leave it out.", "The hull is built from a list of measured and predicted phases of these elements, in the same method. Most of those were relaxed by a learned potential and then loosely by DFT, which in a few left the potential's cell as it was.", "In our tests the cohesive energies of 22 transition metals missed by 0.4 eV per atom on average, and a compound carries its elements' errors in proportion.", "The states at the Fermi level are averaged over about 0.1 eV.", "Our list of phases has no other structure of this formula, so none was compared.", "r²SCAN puts grey tin, the reference for Sn, about 0.1 eV per atom too far below white tin, the metal (against the real difference in Mehl et al., arXiv:2010.07168). So a metal's formation energy can be about 0.1 eV too high for each Sn atom, as our fit to measured intermetallics also finds, with a wide scatter. That changes its energy above the hull only where elemental Sn is a competing phase."], "values": {"formation_energy_eV_per_atom": -0.922, "energy_above_hull_meV_per_atom": 21, "cohesive_energy_eV_per_atom": 5.42, "band_gap_eV": 0.0, "states_at_fermi_level_per_eV_per_atom": 0.38, "unenhanced_sommerfeld_coefficient_mJ_per_K2_per_mol_of_atoms": 0.89, "density_g_per_cm3": 9.69, "volume_Å3_per_atom": 21.2, "magnetic_order": "none", "formation_energy_with_spin_orbit_eV_per_atom": -0.912, "band_gap_with_spin_orbit_eV": 0.0, "states_at_fermi_level_with_spin_orbit_per_eV_per_atom": 0.39, "dimensions_of_bonding": 3, "is_polar": false, "nearest_neighbours_Å": {"Pd–Sn": 2.79, "Ir–Sn": 2.81, "Y–Ir": 3.0}, "neighbours": {"Y": "4 Ir at 3.00 Å, 1 Pd at 3.07 Å and 6 Sn (2 at 3.13 and 4 at 3.32 Å)", "Ir": "3 Sn at 2.81 Å and 6 Y at 3.00 Å", "Pd": "6 Sn at 2.79 Å and 3 Y at 3.07 Å", "Sn": "2 Pd at 2.79 Å, 2 Ir at 2.81 Å and 6 Y (2 at 3.13 and 4 at 3.32 Å)"}, "shortest_distances_of_other_pairs_Å": {"Sn–Sn": 3.5, "Y–Y": 3.85, "Ir–Ir": 3.85, "Pd–Pd": 3.85}, "lowest_mixture_of_other_formulas": [{"formula": "Y3IrPd2Sn3", "space_group": "P-62m", "share_of_atoms": 0.5, "formation_energy_eV_per_atom": -0.976, "structure_is_from": "OQMD"}, {"formula": "YIrSn", "space_group": "P-62m", "share_of_atoms": 0.5, "formation_energy_eV_per_atom": -0.91, "structure_is_by_analogy": true}], "energy_above_that_mixture_meV_per_atom": 21}, "structure": {"cell": {"a": 7.567, "c": 3.848}, "sites": [["Y", "3f", 0.4062, 0, 0], ["Ir", "2d", "1/3", "2/3", 0.5], ["Pd", "1a", 0, 0, 0], ["Sn", "3g", 0.733, 0, 0.5]], "relaxed_in": "r²SCAN", "before_relaxation": {"source": "a calculated one from the Open Quantum Materials Database", "space_group": "P-62m", "cell": {"a": 7.611, "c": 3.854}, "sites": [["Y", "3f", 0.4069, 0, 0], ["Ir", "2d", "1/3", "2/3", 0.5], ["Pd", "1a", 0, 0, 0], ["Sn", "3g", 0.7341, 0, 0.5]]}}, "notes_on_the_results": {"notes": ["The formation energy is relative to hcp Y (ferromagnetic in r²SCAN, unlike the real metal; the moments lower that metal by about 40 meV per Y atom), fcc Ir, fcc Pd (ferromagnetic in r²SCAN, unlike the real metal; the moments lower that metal by about 10 meV per Pd atom) and grey Sn.", "No lower state came from starting with parallel or opposed spins."]}, "run_times": {"relaxation_and_ground_state": ["The learned potential PET-MAD, first guess at the structure, which DFT may not use (9 atoms): 9 s on 4 vCPUs (AMD EPYC).", "r²SCAN single point, 11 runs: from 12 s (9 atoms, 324 k-points, light settings) to 40 s (18 atoms, 5×5×5 k-mesh, spin-polarised, light settings) on 4 vCPUs (AMD EPYC), summing to 3.8 min.", "r²SCAN single point (18 atoms, 162 k-points, spin-polarised, light settings): 28 s on 16 vCPUs (AMD EPYC).", "r²SCAN relaxation (9 atoms, 250 k-points, 4 steps): 25 s on 4 vCPUs (AMD EPYC).", "r²SCAN relaxation (9 atoms, 637 k-points, 8 steps): 19 s on 16 vCPUs (AMD EPYC).", "r²SCAN single point with band energies (9 atoms, 270 k-points, bands at 128 k-points): 14 s on 16 vCPUs (AMD EPYC).", "r²SCAN single point with density of states (9 atoms, 128 k-points, 1,024-point k-mesh for the density of states): 24 s on 4 vCPUs (AMD EPYC).", "r²SCAN+SOC single point with density of states (9 atoms, 128 k-points, 1,024-point k-mesh for the density of states): 31 s on 16 vCPUs (AMD EPYC).", "Together these used 44 vCPU-minutes."]}}